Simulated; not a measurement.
{"series": "Decomposition of RhCl(L)2 in the gas", "what_changes": "the ligand L", "about": "These values are gathered from the members' own records, and the series may have further members that aren't given here. A pair of members is compared in the methods that have both. The methods disagree on it if two put it in opposite orders, each by more than any stated margin, and it's otherwise too close to tell if one is within that margin. Signs are counted likewise. A percentage is null where the mean size is within the margin. Agreement between methods doesn't show that they're right.", "quantities": [{"quantity": "log10 of the forward rate per second of the first step of decomposition, or of a ceiling on it, at 300 °C", "methods_and_checks": ["Single points in Gaussian bases in the DFT code, on PBE0-D3(BJ) structures, for the single steps that a search with the learned potential OrbMol-v2 found likeliest. Saddles have transition-state theory's rates, and bonds that break without one a ceiling, from rejoining at every collision. The rates are for 10 Pa of the vapour in 100 Pa of N2, and are forward ones alone, so less is lost where the products rejoin. Surfaces, chains and routes of several steps aren't counted, and can be far faster. Against 5 measured rates of silanes' and aluminium alkyls' eliminations at high pressure, the rates were off by a mean factor of 18.1 in ωB97M-V, 19.8 in PBE0-D3(BJ) and 86.0 in r²SCAN-D4. As free-energy barriers, in ωB97M-V, 8 differences between them of over 0.2 eV (0.68 on average) were 29% off, and 100% had the right sign. So ωB97M-V missed our pass mark (tenfold, with differences under 50% off and 85% right in sign). No transition metal's rate was checked, nor the slowing at low pressure."], "members": [{"member": "RhCl(CO)2", "note": "In ωB97M-V at 300 °C the fastest is Rh2Cl2(CO)4 → Rh2Cl2(CO)3 + CO, which has only a ceiling. Each channel is weighted by the share of the formula units that are in its reactant. Its own record has doubts.", "ωB97M-V": 0.6, "PBE0-D3(BJ)": -2.0, "r²SCAN-D4": -3.8, "ωB97M(2)": -1.8}, {"member": "RhCl(PF3)2", "note": "In ωB97M-V at 300 °C the fastest is Rh2Cl2(PF3)4 → Rh2Cl2(PF3)3 + PF3, which has only a ceiling. Each channel is weighted by the share of the formula units that are in its reactant. Its own record has doubts.", "ωB97M-V": 1.0, "PBE0-D3(BJ)": -0.7, "r²SCAN-D4": -2.3, "ωB97M(2)": -1.3}], "agreement": {"margin": 0.5, "all methods": {"on_each_member's_sign": {"agree": 0, "disagree": 2}, "on_each_pair's_order": {"agree": 0, "disagree": 0, "too_close_to_tell": 1}}, "PBE0-D3(BJ) against ωB97M-V": {"on_each_member's_sign": {"agree": 0, "disagree": 2}, "on_each_pair's_order": {"agree": 0, "disagree": 0, "too_close_to_tell": 1}, "mean_difference": -2.15, "mean_absolute_difference_as_percent_of_the_mean_size": 268.8, "mean_absolute_difference_in_changes_between_members_as_percent_of_their_mean_size": null}, "r²SCAN-D4 against ωB97M-V": {"on_each_member's_sign": {"agree": 0, "disagree": 2}, "on_each_pair's_order": {"agree": 0, "disagree": 0, "too_close_to_tell": 1}, "mean_difference": -3.85, "mean_absolute_difference_as_percent_of_the_mean_size": 481.2, "mean_absolute_difference_in_changes_between_members_as_percent_of_their_mean_size": null}, "ωB97M(2) against ωB97M-V": {"on_each_member's_sign": {"agree": 0, "disagree": 2}, "on_each_pair's_order": {"agree": 0, "disagree": 0, "too_close_to_tell": 1}, "mean_difference": -2.35, "mean_absolute_difference_as_percent_of_the_mean_size": 293.7, "mean_absolute_difference_in_changes_between_members_as_percent_of_their_mean_size": null}}}]}